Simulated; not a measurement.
{"formula": "Cs2HgNbBr6", "space_group": "R-3m", "property": "relaxed structure and formation energy", "method": {"name": "r²SCAN+rVV10", "program": "our DFT code"}, "notes": ["A learned potential took the relaxation's first steps, and DFT finished it. No distortion of lower symmetry was looked for, except any that an order of spins or orbitals brings, so the crystal may be unstable against one.", "The values with spin–orbit coupling rest on a further run, with no atom moved and the spins started along c. All the others leave it out. In our tests on six compounds, our DFT code and VASP differed by 0.01 eV per atom on average in the coupling's effect on the formation energy.", "The hull is built from a list of measured and predicted phases of these elements, in the same method. Most of those were relaxed by a learned potential and then loosely by DFT, which in a few left the potential's cell as it was.", "In our tests the cohesive energies of 22 transition metals missed by 0.4 eV per atom on average, and a compound carries its elements' errors in proportion.", "A label such as Cs1 counts that element's sites, in the structure's order.", "Our list of phases has no other structure of this formula, so none was compared.", "Without a U, the gap in r²SCAN+rVV10 of a compound with moments on an open d shell can be several times too narrow.", "r²SCAN+rVV10 can choose the wrong magnetic order, or give one to a crystal that really has none."], "caution": "Some of these results are doubtful; see the notes after them.", "structure": {"cell": {"a": 7.508, "c": 52.114}, "sites": [["Cs", "6c", 0, 0, 0.1373], ["Cs", "6c", 0, 0, 0.3046], ["Hg", "6c", 0, 0, 0.4155], ["Nb", "3a", 0, 0, 0], ["Nb", "3b", 0, 0, 0.5], ["Br", "18h", 0.1616, 0.8384, 0.0288], ["Br", "18h", 0.162, 0.838, 0.4712]], "relaxed_in": "r²SCAN+rVV10", "before_relaxation": {"source": "a calculated one from the Alexandria database", "space_group": "R-3m", "cell": {"a": 7.727, "c": 56.662}, "sites": [["Cs", "6c", 0, 0, 0.1409], ["Cs", "6c", 0, 0, 0.3076], ["Hg", "6c", 0, 0, 0.4157], ["Nb", "3a", 0, 0, 0], ["Nb", "3b", 0, 0, 0.5], ["Br", "18h", 0.1583, 0.8417, 0.0267], ["Br", "18h", 0.1584, 0.8416, 0.4732]]}}, "values": {"formation_energy_eV_per_atom": -1.318, "energy_above_hull_meV_per_atom": 115, "cohesive_energy_eV_per_atom": 3.11, "band_gap_eV": 0.26, "gap_is_direct": true, "least_direct_gap_eV": 0.26, "density_g_per_cm3": 4.07, "volume_Å3_per_atom": 42.4, "magnetic_order": "ferromagnetic", "kind_of_order_is_decided_in_this_method": false, "net_moment_μB_per_formula_unit": 1.0, "formation_energy_with_spin_orbit_eV_per_atom": -1.307, "band_gap_with_spin_orbit_eV": 0.26, "dimensions_of_bonding": 3, "is_polar": false, "nearest_neighbours_Å": {"Nb–Br": 2.58, "Hg–Br": 3.57, "Cs–Br": 3.74}, "neighbours": {"Cs1 and Cs2": "9 Br at 3.74 to 3.76 Å", "Hg": "6 Br (3 at 3.57 and 3 at 3.59 Å)", "Nb1 and Nb2": "6 Br at 2.58 to 2.59 Å [NbBr₆ octahedron]", "Br1 and Br2": "1 Nb at 2.58 to 2.59 Å, 1 Hg at 3.57 to 3.59 Å and 3 Cs at 3.74 to 3.76 Å"}, "lowest_mixture_of_other_formulas": [{"formula": "Cs2NbBr6", "space_group": "Fm-3m", "share_of_atoms": 0.9, "formation_energy_eV_per_atom": -1.593, "structure_is_from": "Alexandria"}, {"formula": "Hg", "share_of_atoms": 0.1}], "energy_above_that_mixture_meV_per_atom": 115}, "notes_on_the_results": {"notes": ["Another state ties with parallel spins, which are shown by convention.", "Through its 6 Br, Hg shares a face with 1 Nb, and corners with 3 Nb. Through its 6 Br, Nb1 shares corners with 6 Hg. Through its 6 Br, Nb2 shares faces with 2 Hg. That count leaves out Cs.", "The crystal's strongest bonds, judged by their lengths, formed layers before its relaxation, and now form a three-dimensional network. A bond that joins them, Hg–Br, has shortened from 3.93 to 3.57 Å.", "The formation energy is relative to bcc Cs, solid Hg, bcc Nb and solid Br₂.", "The magnetic order is undecided, since the lowest states are too close to rank with confidence. The spins lie 7.4 Å or more apart and hardly couple, so they would be paramagnetic at all but the lowest temperatures.", "A distortion to a lower symmetry strains the crystal by up to 2.1% and shifts atoms by up to 0.08 Å, which is averaged out in the structure that is given. Before that averaging, Nb2 has 6 Br (4 at 2.58 and 2 at 2.60 Å).", "The band gap is direct, at the zone-boundary point k = (0, 0.5, 1). Both edges of the gap belong to the majority spin. Here k is in the reciprocal axes of the conventional cell.", "Spin–orbit coupling changes the gap by at most a third, and on average narrows the direct gaps by under a third of the least one, so the bands are taken not to be inverted by it."], "on_the_method": {"known_error": "On compounds with a large volume per atom in our tests, it missed measured formation enthalpies by 0.06 eV per atom and volumes by 1.7% on average. Its competing phases and elements may have used any of our builds. Put on one zero, their energies agreed within 0.13 meV per atom in nine of ten, but about one magnetic run in fifty ended in another state."}}, "run_times": {"relaxation_and_ground_state": ["The learned potential PET-MAD, first guess at the structure, which DFT may not use (20 atoms): 14 s on 4 vCPUs (AMD EPYC).", "Our DFT code, r²SCAN+rVV10 single point, 8 runs (spin-polarised): from 28 s (20 atoms, 32 k-points, light settings) to 1.9 min (40 atoms, 16 k-points, light settings) on 16 vCPUs (Intel Xeon), summing to 6.1 min.", "Our DFT code, r²SCAN+rVV10 single point (20 atoms, 16 k-points, spin-polarised, light settings): 80 s on 4 vCPUs (Intel Xeon).", "Our DFT code, r²SCAN+rVV10 relaxation (20 atoms, 50 k-points, spin-polarised, 11 steps): 6.1 min on 16 vCPUs (Intel Xeon).", "Our DFT code, r²SCAN+rVV10 single point (20 atoms, 32 k-points, light settings): 23 s on 4 vCPUs (Intel Xeon).", "Our DFT code, r²SCAN+rVV10 single point, 21 runs (spin-polarised): from 12 s (20 atoms, 16 k-points, light settings) to 3.0 min (40 atoms, 32 k-points) on 16 vCPUs (Intel Xeon), summing to 15 min.", "Our DFT code, r²SCAN+rVV10 relaxation, 7 runs (spin-polarised): from 38 s (20 atoms, 121 k-points, 2 steps) to 6.1 min (80 atoms, 8 k-points, 6 steps) on 16 vCPUs (Intel Xeon), summing to 17 min.", "Our DFT code, r²SCAN+rVV10 single point with band energies, 3 runs (20 atoms, spin-polarised): from 18 s (15 k-points, bands at 11 k-points) to 78 s (50 k-points, bands at 65 k-points) on 16 vCPUs (Intel Xeon), summing to 2.5 min.", "Our DFT code, r²SCAN+rVV10+SOC single point with band energies, 2 runs (20 atoms, 15 k-points): 49 s (bands at 11 k-points) and 79 s (with a search for the band edges over many further k-points) on 16 vCPUs (Intel Xeon).", "Together these used 13 vCPU-hours."]}}